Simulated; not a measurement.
{"formula": "BiTaO4", "space_group": "Pnna", "property": "relaxed structure and ground state", "method": {"name": "optB88-vdW", "program": "VASP 6.6.1", "in_general": "The crystal is relaxed with density functional theory in VASP, a plane-wave PAW code, using optB88-vdW, a nonlocal van der Waals functional, with spin. DFT starts from a learned potential's guess (PET-MAD or PET-OMat) where that lies near the starting structure, and from the starting structure too where the guess goes far. A few collinear magnetic orders are tried wherever a moment survives, and the relaxation keeps the starting symmetry unless such an order lowers it. All this is at 0 K, for perfectly ordered crystals, without zero-point energy, spin–orbit coupling or a Hubbard U. VASP gives the energies, forces and stresses, and our own optimiser moves the atoms and the cell, with the stress corrected for the finite cutoff.", "caveats": ["Spin–orbit coupling, which is left out, may narrow this gap. In our tests on 266 insulators with bismuth, pooled over methods from PBE and r²SCAN to hybrids and G₀W₀, it took 0.45 eV off the gap in the median, and up to 1.7."]}, "values": {"volume_Å3_per_atom": 14.08, "density_g_per_cm3": 8.92, "formation_energy_eV_per_atom": -2.46, "band_gap_eV": 2.98, "least_direct_gap_eV": 3.01, "magnetic_order": "none"}, "structure": {"cell": {"a": 5.702, "b": 11.833, "c": 5.008}, "sites": [["Bi", "4c", 0.25, 0, 0.2253], ["Ta", "4d", 0.6374, 0.25, 0.25], ["O", "8e", 0.0848, 0.0981, 0.9125], ["O", "8e", 0.1419, 0.6946, 0.0057]], "relaxed_in": "optB88-vdW", "starting_structure": "a measured one from the Crystallography Open Database", "before_relaxation": {"space_group": "Pnna", "cell": {"a": 5.638, "b": 11.773, "c": 4.961}, "sites": [["Bi", "4c", 0.25, 0, 0.2208], ["Ta", "4d", 0.6371, 0.25, 0.25], ["O", "8e", 0.081, 0.093, 0.906], ["O", "8e", 0.136, 0.697, 0.037]]}}, "measured": ["Measured at an unlisted temperature: a = 5.638 Å, b = 11.773 Å and c = 4.961 Å (Lee et al., Journal of Solid State Chemistry 174, 310, 2003; COD 1532721). The relaxed volume is 2.6% larger. In the measured cell, the relaxed fractional coordinates put every atom within 0.17 Å of its measured place."], "notes_on_the_results": {"notes": ["Relaxed BiTaO₄: space group Pnna, 24 atoms in the primitive cell, 14.08 Å³ per atom, 8.92 g/cm³", "Neighbours: Bi has 6 O (2 at 2.17, 2 at 2.34 and 2 at 2.74 Å). Ta has 6 O (2 at 1.91, 2 at 2.00 and 2 at 2.11 Å) [TaO₆ octahedron, uneven bonds, angles 81 to 98°]. O1 has 1 Ta at 2.00 Å and 2 Bi at 2.17 and 2.34 Å. O2 has 2 Ta at 1.91 and 2.11 Å (141° apart) and 1 Bi at 2.74 Å. The shortest Bi–Bi distance is 3.64 Å, Bi–Ta 3.69 Å and Ta–Ta 3.79 Å.", "DFT ends in this structure both from the starting structure and from a learned potential's guess.", "Formation energy: −2.460 eV per atom, from rhombohedral Bi (space group R-3m), bcc Ta (space group Im-3m) and O₂ molecules.", "Magnetism: no moments survive from a start with parallel spins.", "Band gap (optB88-vdW): 2.98 eV, indirect, from Γ to a point near k = (0.19, 0, 0). At their nearest, the two edges' k-points lie 0.21 Å⁻¹ apart. The least direct gap is 3.01 eV, at Γ. Spin–orbit coupling, which is left out, may narrow this gap. In our tests on 266 insulators with bismuth, pooled over methods from PBE and r²SCAN to hybrids and G₀W₀, it took 0.45 eV off the gap in the median, and up to 1.7. Here k is in the reciprocal axes of the conventional cell."]}, "run_times": {"this_calculation": ["VASP, optB88-vdW single point, 3 runs (24 atoms): from 6.4 min (60 k-points) to 18 min (18 k-points, spin-polarised, light settings) on 32 vCPUs, summing to 39 min.", "The learned potential PET-OMat, finite-difference Hessian to precondition DFT's relaxation, 2 runs (24 atoms): 10 to 11 s each on 4 vCPUs (AMD EPYC).", "VASP, optB88-vdW relaxation, 2 runs (24 atoms): 4.9 min (18 k-points, 4 steps) and 8.2 min (12 k-points, 8 steps) on 32 vCPUs.", "VASP, optB88-vdW single point with band energies (24 atoms, 24 k-points, bands at 81 k-points): 13 min on 32 vCPUs (AMD EPYC).", "Together these used 34 vCPU-hours."]}}